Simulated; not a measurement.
{"formula": "Ru3Al2Si3", "space_group": "P-1", "property": "self-trapping of a carrier as a small polaron", "of": {"carrier": "electron"}, "method": {"name": "r²SCAN supercell at one k-point, searched from several distortions in PBEsol, with the carrier's self-interaction avoided by taking its energy from an orbital of the distorted, neutral cell and its forces from a run with a twentieth of it", "program": "VASP 6.6.1, with our DFT code for the permittivities", "known_error": "In 34 cases in oxides and halides, of which only three were free holes, it agreed with measurement on whether a carrier traps itself."}, "notes": ["A starting distortion around a single atom was calculated for Ru, and for no other element.", "Only a few of the crystal's bonds and sites were distorted, so a trap elsewhere isn't ruled out.", "The remaining notes are on the crystal's structure and ground state.", "In an intermetallic compound, boride, carbide or silicide of a transition metal, the gap in r²SCAN can be too wide as well as too narrow."], "values": {"trapping_energy_eV": 0.0}, "structure": {"cell": {"a": 4.756, "b": 6.635, "c": 7.817, "alpha": 102.7, "beta": 106.35, "gamma": 100.59}, "sites": [["Ru", "2i", 0.0399, 0.2886, 0.4217], ["Ru", "2i", 0.1372, 0.32, 0.0571], ["Ru", "2i", 0.3683, 0.0269, 0.2343], ["Al", "2i", 0.048, 0.643, 0.2681], ["Al", "2i", 0.4219, 0.6749, 0.0592], ["Si", "2i", 0.1891, 0.9771, 0.8884], ["Si", "2i", 0.2657, 0.0253, 0.5227], ["Si", "2i", 0.4589, 0.5848, 0.6484]], "relaxed_in": "r²SCAN", "starting_structure": "a guess, made by putting other elements into another crystal's structure, and relaxing or resizing it with learned potentials"}, "ground_state": {"method": "r²SCAN", "program": "our DFT code", "energy_above_hull_meV_per_atom": 0, "magnetic_order": "none"}, "notes_on_the_results": {"notes": ["The supercell has 80 atoms, and its images lie 10.5 Å apart. In that cell, at one mean-value k-point, away from Γ, VASP relaxed four starting distortions with PBEsol, in which none bound the electron, and then the likeliest of them with r²SCAN. In r²SCAN, at that k-point, the undistorted cell's lowest empty orbital is 91% on Ru and 7% on Si, counting only what lies within spheres about the atoms, which would miss much of it if it is s-like.", "No self-trapped electron was found. From the likeliest starting structure it spread too far to count as localised in both functionals, even when the forces that it exerts on the atoms were artificially increased. So the trapping energy is given as 0. A large polaron, wider than the cell, isn't ruled out."]}, "run_times": {"this_property": ["Our DFT code, r²SCAN single point (16 atoms, 45 k-points): 10 s on 4 vCPUs (AMD EPYC).", "Our DFT code, r²SCAN DFPT permittivity and Born charges with their ground state (16 atoms, 45 k-points): 2.4 min on 16 vCPUs (AMD EPYC).", "Our DFT code, r²SCAN DFPT Γ-point phonons with their ground state (16 atoms, 45 k-points): 44 s on 16 vCPUs (AMD EPYC)."]}}